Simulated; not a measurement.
{"formula": "EuSe", "space_group": "Fm-3m", "property": "relaxed structure and ground state", "method": {"name": "PBEsol", "program": "VASP 6.6.1", "in_general": "The crystal is relaxed with density functional theory in VASP, a plane-wave PAW code, using PBEsol, a GGA functional, with spin. DFT starts from a learned potential's guess (PET-MAD or PET-OMat) where that lies near the starting structure, and from the starting structure too where the guess goes far. A few collinear magnetic orders are tried wherever a moment survives, and the relaxation keeps the starting symmetry unless such an order lowers it. All this is at 0 K, for perfectly ordered crystals, without zero-point energy, spin–orbit coupling, a Hubbard U or long-range dispersion forces. VASP gives the energies, forces and stresses, and our own optimiser moves the atoms and the cell, with the stress corrected for the finite cutoff.", "caveats": ["The ground state's runs didn't search the filling of the open d or f shell, so a state of lower energy, perhaps with a gap, may have been missed."]}, "caution": "Some of these results are doubtful; see the notes after them.", "structure": {"cell": {"a": 5.963}, "sites": [["Eu", "4a", 0, 0, 0], ["Se", "4b", 0.5, 0.5, 0.5]], "relaxed_in": "PBEsol", "starting_structure": "a measured one from the Crystallography Open Database", "before_relaxation": {"space_group": "Fm-3m", "cell": {"a": 6.191}, "sites": [["Eu", "4a", 0, 0, 0], ["Se", "4b", 0.5, 0.5, 0.5]]}}, "values": {"volume_Å3_per_atom": 26.5, "density_g_per_cm3": 7.23, "formation_energy_eV_per_atom": -2.078, "band_gap_eV": 0.0, "magnetic_order": "ferromagnetic", "net_spin_moment_μB_per_formula_unit": 6.95, "largest_atomic_spin_moment_μB": 6.71}, "measured": ["Measured at an unlisted temperature: a = 6.191 Å (Wyckoff, Crystal Structures, volume 1, 1963; COD 9008634). The relaxed volume is 10.7% smaller."], "notes_on_the_results": {"notes": ["Relaxed EuSe: space group Fm-3m, 2 atoms in the primitive cell, 26.50 Å³ per atom, 7.23 g/cm³", "Neighbours: Eu has 6 Se at 2.98 Å [EuSe₆ octahedron]. Se has 6 Eu at 2.98 Å.", "Formation energy: −2.078 eV per atom, from hcp Eu (space group P6_3/mmc, ferromagnetic in PBEsol; PBEsol puts this form 12 meV per atom lower than bcc Eu) and trigonal Se (space group P3_121).", "Magnetism: ferromagnetic, with a net moment of 6.95 μB per formula unit (μ₀M = 1.528 T). The pairs that Se bridges at over 140° are Eu–Se–Eu at 5.96 Å (180°). The moments within atomic spheres, whose radii are about 0.4 of each atom's shortest bond and so grow with it, are Eu 6.71, Se −0.06 μB.", "This is the lowest state found from five collinear starts. On the structure relaxed from parallel spins, rougher runs with fewer k-points give the states these energies in meV per Eu, by the share of Eu–Eu pairs that are opposed: parallel, 0; 1/4 at 4.22 Å and half at 5.96 Å, +10.8; 2/3 at 4.22 Å and none at 5.96 Å, +23; half at 4.22 Å and all at 5.96 Å, +29. With each relaxed and with the full k-points, the best other state of short period lies 23 meV per Eu higher. An order that turns over less often, as with two layers up and two down, or unevenly, as with one spin in four, lies closer to parallel spins, at +10.7 meV per Eu with the full k-points, but isn't counted as the best other state. The list leaves out further states, from +32 up.", "Band gap (PBEsol): none, as the valence and conduction bands overlap, by at least 0.58 eV. The density of states at the Fermi level, averaged over about 0.1 eV, is 0.59 per eV per atom. Its spin polarisation is 79%, in favour of the majority spin. But PBEsol puts europium's filled 4f states too high, which often closes a gap, and makes what is said of the two spins unreliable. The electrons here nearly fill whole bands, so the real crystal may well be a semiconductor."], "on_the_method": {"caveats": ["The density of states at the Fermi level, averaged over about 0.1 eV, is 0.59 per eV per atom. Its spin polarisation is 79%, in favour of the majority spin. But PBEsol puts europium's filled 4f states too high, which often closes a gap, and makes what is said of the two spins unreliable."]}}, "run_times": {"this_calculation": ["VASP, PBEsol single point, 8 runs (spin-polarised): from 16 s (2 atoms, 5×5×5 k-mesh, light settings) to 4.2 min (8 atoms, 1,024 k-points) on 16 vCPUs, summing to 9.2 min.", "The learned potential PET-OMat, finite-difference Hessian to precondition DFT's relaxation, 3 runs: from 9 s to 10 s (both of those: 2 atoms) on 4 vCPUs (AMD EPYC), summing to 28 s.", "VASP, PBEsol relaxation, 4 runs (spin-polarised): from 55 s (2 atoms, 1,024 k-points, 4 steps) to 7.5 min (4 atoms, 2,048 k-points, 3 steps) on 16 vCPUs, summing to 11 min.", "VASP, PBEsol single point with band energies (2 atoms, 16×16×16 k-mesh, bands at 83 k-points, spin-polarised): 34 s on 16 vCPUs (Intel Xeon).", "Together these used 5.5 vCPU-hours."]}}